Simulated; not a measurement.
{"formula": "InAl3P4", "space_group": "P-43m", "property": "a dopant's or impurity's charge states, levels and formation energy", "of": {"defect": "Ti on Al's site"}, "series": ["Guests on Al's site in InAl3P4 (P-43m)", "Ti on Al's site in different crystals"], "results": {"r²SCAN": {"method": {"name": "r²SCAN supercell at one k-point, searched from several starting structures in PBEsol, corrected for its size, and set against HSE06's band edges, with the energies of the states that are stable or nearly so from a larger supercell of 96 atoms", "program": "VASP 6.6.1 for the supercells and the alignment of the band edges, and our DFT code for the host's permittivities, gap in HSE06 and competing phases, with our own scripts for the search, the relaxations and the size correction", "known_error": "As it's run here, against 45 measured levels of 3d metals on a site (19 in Si or Ge), this method was 0.21 eV off on average, or 17% of the gap (101% at worst), and mostly too high, where guessing mid-gap is 24% off. Any that it didn't find in the gap (8) count as at its edge. That missed our pass mark, since it often mistook the change from one guest to another. As it's run here, 30 levels of 3d metals were 0.19 eV from measured ones on average, or 22% of their mean depth, and mostly too high. Any that it didn't find in the gap (1) count as at its edge. The tests of the method as it's run here weren't blind: the calculation, and our rules for which values count, were refined after results on those cases had been seen, though nothing was fitted to them. With earlier builds and no larger supercell, a blind test passed our mark on 28 levels of Ti to Cu, nearly all in tetrahedral semiconductors, whose depths were 0.18 eV from measured ones on average (21% of the mean depth), though both in gaps of over 3.5 eV were 0.8 eV too high. Formation energies were checked only for 8 interstitial 3d metals in Si, and were 0.43 eV (16%) from measured ones on average, and mostly too low.", "formation_energies": "They are VASP's, all lowered by 0.05 eV, which is our DFT code's difference from it on single points at a charge of 0, each with its own elements. That is because VASP's PAW files here are lighter."}, "values": {"host_band_gap_in_HSE06_eV": 2.4, "stable_charges": [1, 0, -1], "transition_levels": [{"charges": "+1/0", "above_valence_band_eV": 1.15, "below_conduction_band_eV": 1.25}, {"charges": "0/-1", "above_valence_band_eV": 2.07, "below_conduction_band_eV": 0.33}], "formation_energy_with_fermi_level_at_valence_band_top_eV": {"+1": 0.68, "0": 1.83, "-1": 3.9, "-2": 7.0}, "formation_energy_with_fermi_level_in_mid_gap_eV": 1.83, "growth_for_these_energies": {"favours_the_defect": "most", "chemical_potentials_from_elements_at_0_K_eV": {"Ti": -2.63, "Al": -1.47}, "in_equilibrium_with": ["the phases into which the crystal would decompose, in its place", "solid AlP from the Materials Project", "solid TiP from the Materials Project"]}, "unpaired_electrons": {"+1": 0, "0": 1, "-1": 2}, "capture_of_a_carrier": {"charge_before": 1, "captures": "electron", "zero_phonon_line_eV": 1.25, "relaxation_energy_eV": 0.17, "mean_phonon_energy_meV": 43, "huang_rhys_factor": 3.9, "classical_barrier_to_nonradiative_capture_eV": 1.75, "emission_peak_if_radiative_eV": 1.08, "emission_width_at_300_K_eV": 0.24}}, "bader_charges": {"method": "Bader's partition of r²SCAN's density in our DFT code, on VASP's structures and spins, in units of e. They are usually much smaller than formal charges.", "by_the_cell's_charge": {"+1": {"guest": 1.66, "atom_that_it_replaces": 2.2, "nearest_neighbours": [{"element": "P", "count": 4, "mean_charge": -1.64, "in_the_perfect_crystal": -1.89}]}, "0": {"guest": 1.53, "atom_that_it_replaces": 2.2, "nearest_neighbours": [{"element": "P", "count": 4, "mean_charge": -1.73, "in_the_perfect_crystal": -1.89}]}, "−1": {"guest": 1.33, "atom_that_it_replaces": 2.2, "nearest_neighbours": [{"element": "P", "count": 4, "mean_charge": -1.79, "in_the_perfect_crystal": -1.89}]}}}, "second_code": {"method": "Our DFT code repeated the stable states in r²SCAN as single points on VASP's structures and spins, with its own PAW files and its own energies of the elements. It then searched each for a lower electronic state, with the spin free and the atoms held. The structures, the band edges, any change in a larger supercell and any hydrogen-like estimate are taken from the first calculation, so those aren't checked.", "levels_above_valence_band": {"(+1/0)": {"VASP_eV": 1.15, "dft_eV": 1.13, "difference_as_percent_of_the_gap": -1.1}, "(0/−1)": {"VASP_eV": 2.07, "dft_eV": 2.06, "difference_as_percent_of_the_gap": -0.2}}, "formation_energy_from_the_elements_in_mid_gap": {"VASP_eV": 0.72, "dft_eV": 0.68, "difference_as_percent": -6.8}, "search_by_charge": {"+1": "It found no state more than 0.05 eV lower.", "0": "It found no state more than 0.05 eV lower.", "−1": "It found no state more than 0.05 eV lower."}}, "g0w0": {"method": "Our DFT code ran G₀W₀ from r²SCAN, without spin–orbit coupling, on the host's own cell, with a k-mesh of 3×3×3, and on the defect's closed shells, with the supercell's 48 sites and one k-point. A closed shell's quasiparticle gives the level with the atoms held, and our own code corrects that for the cell's size, taking its charge as a point. VASP's energy of the relaxation that follows is added where an electron leaves, and subtracted where one arrives. A level that takes several electrons at once is the mean of its steps. These levels weren't converged in the cell's size or checked against measurements, and a d or f level can depend strongly on the functional from which G₀W₀ starts.", "host's_gap_eV": 2.68, "levels": {"(+1/0)": {"r²SCAN's_level_as_percent_of_HSE06's_gap": 48, "G₀W₀'s_level_above_its_valence_band_eV": 1.37, "as_percent_of_its_gap": 51, "steps": [{"from_charge": 1, "to_charge": 0, "G₀W₀'s_level_with_the_atoms_held_eV": 1.51, "r²SCAN's_relaxation_energy_eV": 0.17, "change_in_a_larger_supercell_eV": 0.02}]}}}}, "HSE06": {"method": {"name": "HSE06 supercell at one k-point, with the atoms relaxed from where r²SCAN left them after a search in PBEsol, and corrected for its size, with r²SCAN's changes of energy in a larger supercell of 96 atoms", "program": "Our DFT code, after the semilocal runs in VASP 6.6.1, with our own scripts for the search, the relaxations and the size correction", "known_error": "As it's run here, against 45 measured levels of 3d metals on a site (19 in Si or Ge), this method was 0.18 eV off on average, or 16% of the gap (101% at worst), where guessing mid-gap is 24% off. Any that it didn't find in the gap (7) count as at its edge. That missed our pass mark, since it often mistook the change from one guest to another. As it's run here, 30 levels of 3d metals were 0.18 eV from measured ones on average, or 21% of their mean depth. Any that it didn't find in the gap (5) count as at its edge. The tests of the method as it's run here weren't blind: the calculation, and our rules for which values count, were refined after results on those cases had been seen, though nothing was fitted to them."}, "values": {"host_band_gap_eV": 2.4, "stable_charges": [1, 0, -1], "transition_levels": [{"charges": "+1/0", "above_valence_band_eV": 0.8, "below_conduction_band_eV": 1.6}, {"charges": "0/-1", "above_valence_band_eV": 1.99, "below_conduction_band_eV": 0.42}], "capture_of_a_carrier": {"charge_before": 1, "captures": "electron", "zero_phonon_line_eV": 1.6, "relaxation_energy_eV": 0.22, "mean_phonon_energy_meV": 44, "huang_rhys_factor": 5.0, "classical_barrier_to_nonradiative_capture_eV": 2.16, "emission_peak_if_radiative_eV": 1.38, "emission_width_at_300_K_eV": 0.28}}}, "DD-RSH-CAM": {"method": {"name": "DD-RSH-CAM supercell at one k-point, with the atoms relaxed from where r²SCAN left them after a search in PBEsol, and corrected for its size, with r²SCAN's changes of energy in a larger supercell of 96 atoms", "program": "Our DFT code, after the semilocal runs in VASP 6.6.1, with our own scripts for the search, the relaxations and the size correction", "known_error": "As it's run here, against 42 measured levels of 3d metals on a site (19 in Si or Ge), this method was 0.23 eV off on average, or 19% of the gap (89% at worst), where guessing mid-gap is 24% off. Any that it didn't find in the gap (7) count as at its edge. That missed our pass mark, since it often mistook the change from one guest to another. It gave no value for 3 more. As it's run here, 27 levels of 3d metals were 0.44 eV from measured ones on average, or 51% of their mean depth. We count that as a miss. Any that it didn't find in the gap (7) count as at its edge. It gave no value for 3 more, which may be the harder ones. The tests of the method as it's run here weren't blind: the calculation, and our rules for which values count, were refined after results on those cases had been seen, though nothing was fitted to them."}, "values": {"host_band_gap_eV": 2.55, "stable_charges": [1, 0, -1], "transition_levels": [{"charges": "+1/0", "above_valence_band_eV": 0.68, "below_conduction_band_eV": 1.87}, {"charges": "0/-1", "above_valence_band_eV": 2.01, "below_conduction_band_eV": 0.54}], "capture_of_a_carrier": {"charge_before": 1, "captures": "electron", "zero_phonon_line_eV": 1.87, "relaxation_energy_eV": 0.26, "mean_phonon_energy_meV": 45, "huang_rhys_factor": 5.8, "classical_barrier_to_nonradiative_capture_eV": 2.49, "emission_peak_if_radiative_eV": 1.61, "emission_width_at_300_K_eV": 0.3}}}}, "agreement": "The functionals r²SCAN, HSE06 and DD-RSH-CAM agree that this defect can turn positive (a donor level) or negative (an acceptor level), and that it is stable at a charge of +1, 0 and −1. A level counts here however deep it is, and needn't dope the crystal. Of the levels that can be compared, (+1/0) differs most: r²SCAN, HSE06 and DD-RSH-CAM put it 48%, 33% and 27% of the way up their gaps, and differ by 21% of the gap. These results aren't independent: the hybrids start from r²SCAN's structures and spins, or from each other's, and try no other charge, and r²SCAN takes HSE06's band edges.", "formation_energy_from_the_elements_in_mid_gap": {"about": "The guest comes from its element at 0 K, and any atom that it replaces returns to its own, so no compound limits their chemical potentials. The Fermi level is in the middle of HSE06's gap, and each method has its own lowest charge there. The elements have r²SCAN's structures and magnetic orders in each method, but for weak moments and moves worth under 0.05 eV, and any change that r²SCAN found in a larger supercell is added in each. Unless it's noted otherwise, the r²SCAN and rev-vdW-DF2 values are VASP's, shifted by our DFT code's difference from it on single points in r²SCAN. The HSE06 value comes from the same code and supercells as its levels, with no dispersion forces. The rev-vdW-DF2 value comes from single points in VASP on r²SCAN's structures and spins, at each charge within 0.5 eV of the lowest in r²SCAN. HSE06's and rev-vdW-DF2's formation energies haven't been checked against measurements. The charge in mid-gap is 0 in r²SCAN, 0 in HSE06, +1 in rev-vdW-DF2. HSE06's value rests on elemental Ti, and a hybrid is poorly suited to a metal with partly filled d bands.", "r²SCAN": {"program": "VASP, shifted towards our DFT code", "charge": 0, "energy_eV": 0.68}, "HSE06": {"program": "our DFT code", "charge": 0, "energy_eV": 0.45, "by_charge_with_fermi_level_at_valence_band_top_eV": {"+1": -0.36, "0": 0.45, "−1": 2.43}}, "rev-vdW-DF2": {"program": "VASP, shifted towards our DFT code", "charge": 1, "energy_eV": 0.91}, "agreement": {"on_the_sign": "they agree", "spread_eV": 0.46, "spread_as_percent_of_the_mean_size": 68}}, "explaining_quantities": {"about": "These are for the first supercell, and the charges that came out stable, except those whose energy is only an estimate. Each functional relaxes from the last one's structure, and stops once it's predicted to gain under 8 meV more (16 in r²SCAN, after its first step), so distances may be a few hundredths of an Å off its own minimum, or still the last one's. One k-point can split bonds that should be equal, by as much as 6% for a soft centre in a narrow gap, and so a splitting of that size doesn't show a real distortion. A guest's move off its site may be false too. Orbitals are Kohn–Sham ones at the supercell's one k-point, which misses the band edges, and count from that functional's own valence-band top with no correction for the cell's charge, so they aren't transition levels. The nearest atoms needn't all be bonded.", "host_band_edges_on_r²SCAN's_structure_with_the_mean_potentials_aligned": {"r²SCAN": {"valence_band_top_eV": 0.0, "conduction_band_bottom_eV": 2.06}, "HSE06": {"valence_band_top_eV": -0.28, "conduction_band_bottom_eV": 2.12}}, "host_static_permittivity_in_r²SCAN_principal_values": [10.2, 10.2, 10.2], "r²SCAN": {"moments_and_shares": "within VASP's atomic spheres", "nearest_atoms_of_the_replaced_atom_Å": {"P": [2.38, 2.38, 2.38, 2.38]}, "by_charge": {"+1": {"nearest_atoms_Å": {"P": [2.41, 2.41, 2.41, 2.41]}, "guest_off_its_site_Å": 0.01, "largest_move_of_a_host_atom_Å": 0.06, "the_cell's_moment_μB": 0, "highest_filled_orbital": {"eV": -0.51, "percent_on_the_guest": 3}, "lowest_empty_orbital": {"eV": 1.16, "percent_on_the_guest": 91}}, "0": {"nearest_atoms_Å": {"P": [2.45, 2.46, 2.46, 2.46]}, "guest_off_its_site_Å": 0.01, "largest_move_of_a_host_atom_Å": 0.1, "the_cell's_moment_μB": 1, "moment_on_the_guest_μB": 0.88, "highest_filled_orbital": {"eV": 0.94, "percent_on_the_guest": 91}, "lowest_empty_orbital": {"eV": 1.65, "percent_on_the_guest": 84}}, "-1": {"nearest_atoms_Å": {"P": [2.48, 2.48, 2.48, 2.48]}, "guest_off_its_site_Å": 0.0, "largest_move_of_a_host_atom_Å": 0.11, "the_cell's_moment_μB": 2, "moment_on_the_guest_μB": 1.44, "highest_filled_orbital": {"eV": 1.78, "percent_on_the_guest": 85}, "lowest_empty_orbital": {"eV": 2.42, "percent_on_the_guest": 38}}}}, "HSE06": {"moments_and_shares": "Hirshfeld's and Voronoi's, in our DFT code", "nearest_atoms_of_the_replaced_atom_Å": {"P": [2.38, 2.38, 2.38, 2.38]}, "by_charge": {"+1": {"nearest_atoms_Å": {"P": [2.39, 2.39, 2.39, 2.39]}, "guest_off_its_site_Å": 0.01, "largest_move_of_a_host_atom_Å": 0.05, "the_cell's_moment_μB": 0, "highest_filled_orbital": {"eV": -0.55, "percent_on_the_guest": 1}, "lowest_empty_orbital": {"eV": 1.84, "percent_on_the_guest": 68}}, "0": {"nearest_atoms_Å": {"P": [2.45, 2.45, 2.45, 2.45]}, "guest_off_its_site_Å": 0.01, "largest_move_of_a_host_atom_Å": 0.1, "the_cell's_moment_μB": 1, "moment_on_the_guest_μB": 0.92, "highest_filled_orbital": {"eV": 0.12, "percent_on_the_guest": 66}, "lowest_empty_orbital": {"eV": 2.4, "percent_on_the_guest": 58}}, "-1": {"nearest_atoms_Å": {"P": [2.49, 2.49, 2.49, 2.5]}, "guest_off_its_site_Å": 0.01, "largest_move_of_a_host_atom_Å": 0.12, "the_cell's_moment_μB": 2, "moment_on_the_guest_μB": 1.6, "highest_filled_orbital": {"eV": 1.38, "percent_on_the_guest": 68}, "lowest_empty_orbital": {"eV": 2.83, "percent_on_the_guest": 7}}}}, "DD-RSH-CAM": {"moments_and_shares": "Hirshfeld's and Voronoi's, in our DFT code", "nearest_atoms_of_the_replaced_atom_Å": {"P": [2.38, 2.38, 2.38, 2.38]}, "by_charge": {"+1": {"nearest_atoms_Å": {"P": [2.39, 2.39, 2.39, 2.39]}, "guest_off_its_site_Å": 0.01, "largest_move_of_a_host_atom_Å": 0.05, "the_cell's_moment_μB": 0, "highest_filled_orbital": {"eV": -0.55, "percent_on_the_guest": 1}, "lowest_empty_orbital": {"eV": 2.21, "percent_on_the_guest": 63}}, "0": {"nearest_atoms_Å": {"P": [2.46, 2.46, 2.46, 2.46]}, "guest_off_its_site_Å": 0.01, "largest_move_of_a_host_atom_Å": 0.11, "the_cell's_moment_μB": 1, "moment_on_the_guest_μB": 0.95, "highest_filled_orbital": {"eV": -0.42, "percent_on_the_guest": 16}, "lowest_empty_orbital": {"eV": 2.73, "percent_on_the_guest": 47}}, "-1": {"nearest_atoms_Å": {"P": [2.51, 2.51, 2.51, 2.51]}, "guest_off_its_site_Å": 0.01, "largest_move_of_a_host_atom_Å": 0.14, "the_cell's_moment_μB": 2, "moment_on_the_guest_μB": 1.67, "highest_filled_orbital": {"eV": 0.92, "percent_on_the_guest": 67}, "lowest_empty_orbital": {"eV": 3.0, "percent_on_the_guest": 4}}}}}, "structure": {"host": {"relaxed_in": "r²SCAN", "relaxed_by": "our DFT code", "cell": {"a": 5.579}, "sites": [["In", "1a", 0, 0, 0], ["Al", "3c", 0, 0.5, 0.5], ["P", "4e", 0.261, 0.261, 0.261]], "starting_structure": "an ordered model of a disordered alloy, made by putting other elements into a structure from the Materials Project or the Crystallography Open Database and relaxing it with the learned potential PET-OMat"}, "defect_in_r²SCAN": {"supercell_vectors_Å": [[-5.579, -5.579, 5.579], [-5.579, 5.579, 5.579], [-5.579, 0.0, -11.159]], "the_16_nearest_atoms_from_the_guest_by_charge_Å": {"+1": [["P", 1.5, 1.33, 1.33], ["P", 1.49, -1.34, -1.34], ["P", -1.5, 1.33, -1.34], ["P", -1.48, -1.35, 1.34], ["In", -0.01, 2.79, 2.79], ["In", 0.02, 2.78, -2.8], ["In", 0.05, -2.8, 2.78], ["In", -0.04, -2.8, -2.79], ["Al", -2.82, 0.02, 2.81], ["Al", -2.82, -2.81, -0.02], ["Al", -2.82, 2.81, 0.02], ["Al", 2.82, 0.02, -2.81], ["Al", -2.83, -0.03, -2.81], ["Al", 2.83, -0.03, 2.8], ["Al", 2.82, -2.81, 0.02], ["Al", 2.83, 2.81, -0.03]], "0": [["P", 1.55, 1.35, 1.34], ["P", -1.55, 1.35, -1.35], ["P", -1.53, -1.37, 1.35], ["P", 1.54, -1.36, -1.35], ["In", 0.02, 2.76, 2.76], ["In", -0.01, 2.76, -2.77], ["In", 0.02, -2.78, 2.76], ["In", -0.01, -2.78, -2.77], ["Al", -2.83, -0.01, 2.8], ["Al", -2.83, -0.01, -2.8], ["Al", 2.83, -0.01, -2.81], ["Al", 2.84, -0.01, 2.8], ["Al", -2.83, 2.81, 0.01], ["Al", 2.84, 2.81, -0.01], ["Al", -2.83, -2.82, 0.01], ["Al", 2.84, -2.82, -0.01]], "-1": [["P", 1.55, 1.37, 1.37], ["P", -1.54, 1.37, -1.38], ["P", 1.54, -1.39, -1.38], ["P", -1.53, -1.39, 1.38], ["In", 0.03, 2.78, 2.78], ["In", -0.02, 2.78, -2.78], ["In", -0.01, -2.79, 2.77], ["In", 0.02, -2.79, -2.78], ["Al", -2.82, -0.03, 2.79], ["Al", 2.82, -0.03, -2.8], ["Al", 2.82, 2.8, 0.01], ["Al", -2.82, 0.01, -2.8], ["Al", 2.82, 0.01, 2.8], ["Al", -2.82, 2.81, -0.02], ["Al", 2.83, -2.81, -0.03], ["Al", -2.82, -2.81, 0.03]]}}}, "notes": {"on all the methods": ["Charges from +1 to −3 were calculated, in a supercell of 48 atoms whose images lie 9.7 Å apart. There, at one mean-value k-point, away from Γ, VASP relaxed 31 defect structures with PBEsol, and then, with r²SCAN, the best at each charge that the defect held. A relaxation stops, often at its first step in the second functional, once it is predicted to gain under 4 meV more in the first or 8 meV in the second (16 after its first step), and that gain is counted. One that runs out of steps may have up to 50 meV left. The size correction (after Kumagai and Oba) uses a static permittivity of 10.2. Of the structures in PBEsol, 12 began from random distortions, at charges of +1, 0 and −1. Where PBEsol left other forms near the best there, the lowest few were relaxed in r²SCAN too. That stage found no clearly lower state that is counted.", "Only the nearest neighbours are listed, so longer bonds may be left out.", "Every value leaves out spin–orbit coupling, which in r²SCAN narrows the host's gap by 0.04 eV (2%).", "The host was relaxed with its symmetry kept. On a coarser k-mesh that both codes took, VASP's gap with the supercell's PAW files differs from our DFT code's in HSE06 by +0.001 eV (+0.1%), and in DD-RSH-CAM by +0.004 eV (+0.1%).", "DD-RSH-CAM's share of exact exchange comes from the electronic permittivity in r²SCAN, and wasn't made self-consistent. Fitted to the screening in the random-phase approximation on r²SCAN's bands, its inverse range is 1.23 Å⁻¹.", "The search can still miss a lower structure. In 91 settled defects of a random sample, twelve further random starting structures at each charge that they held lowered the least energy at some Fermi level by over 0.1 eV in 11, in r²SCAN's first supercell. The median of those falls was 0.4 eV (17% of the gap), and the largest 1.9 eV. Counting unstable charges too, 27 of 424 states fell by over 0.1 eV. This record's values include no such further random structures.", "To scale any error here, 0.1 eV is 4.2% of this crystal's gap in HSE06. The tests and other runs of ours that the methods' notes cite mostly used earlier builds of the programs."], "on r²SCAN": ["Aligned by the mean electrostatic potential, HSE06's valence-band top lies 0.28 eV below r²SCAN's, and its conduction-band bottom 0.06 eV above r²SCAN's, whose gap is 2.06 eV with the supercell's settings. Unless it is said below, a deep level stays put while those edges move, so its depth changes by that edge's shift.", "With r²SCAN, VASP also relaxed the states that are stable or nearly so in a larger supercell, of 96 atoms whose images lie 13.7 Å apart, and corrected them likewise. That changed their energies by −0.02 eV at +1, 0.00 eV at 0 and −0.01 eV at −1. The results include those changes, while the structures and the relaxation that follows a capture are the first cell's. Any other charge takes the change of the nearest one that was repeated. Counting from the valence-band top, the first cell alone gave (+1/0) at 1.13 eV; (0/−1) at 2.08 eV.", "At a charge of +1, it has 4 P at 2.41 Å, where Al had 4 P at 2.38 Å. At a charge of 0, with one unpaired electron and 87% of the atoms' spin on one Ti, it has 4 P at 2.46 Å, where Al had 4 P at 2.38 Å. At a charge of −1, with two unpaired electrons and 87% of the atoms' spin on one Ti, it has 4 P at 2.48 Å, where Al had 4 P at 2.38 Å.", "These energies put the crystal 12 meV per atom above its competing phases of other formulas, which is within the functional's error, so it is taken as level with them, which narrows the chemical potentials' range or fixes them.", "At a charge of +1 the defect can capture an electron from the conduction-band bottom, which frees 1.25 eV. The atoms then move, by 1.2 amu^½ Å in mass-weighted distance, and give 0.17 eV to phonons, so the emission peaks at 1.08 eV. Of that relaxation, 0.05 eV is the correction for the cell's size, mostly for the ions' polarisation beyond it. The motion and its forces are only those within the cell. By the forces that set off that motion, the phonons' mean energy is 43 meV, and so the Huang–Rhys factor is 3.9. That makes the band 0.20 eV wide at half its height in the cold, and 0.24 eV at 300 K. The two states' parabolas cross 1.8 eV up, which is the classical barrier to capture without light. Any error in HSE06's gap passes into these energies. Stiff modes rule the phonons' mean energy, so the Huang–Rhys factor is a lower bound. This isn't the light of a transition within Ti's own d or f shells, which wasn't calculated. In our tests of an earlier version of this method in GaN, emission peaks were 0.15 to 0.9 eV too low, or 4 to 26% of its gap.", "Where Ti has a partly filled d or f shell, its levels are less sure, since r²SCAN misplaces such a shell.", "At a charge of −2, where it isn't stable, the last carriers may be the band's own, which only so small a cell holds near the defect. HSE06 often makes so wide a gap too narrow, by a few tenths of an eV or, in the widest, by over 2 eV, so levels may lie further from one edge or both than is given, and one just inside the true gap may be missed. The edges' error also passes into the formation energies of charged states, and of those with a shallow or localised carrier.", "The chemical potentials rest on energies at 0 K in r²SCAN, by our DFT code, of the elements, the host and any competing phases, each relaxed within its symmetry and searched for lower magnetic states in small cells. Those phases were picked from lists of known and predicted crystals by earlier calculations and learned potentials' estimates, so one may have been missed. Unmeasured cells that seem to be only the host with a little of the guest weren't counted.", "The formation energy depends only on the difference between the two chemical potentials, and other pairs may give the same."], "on HSE06": ["Our DFT code then relaxed the perfect cell and four of the defect's structures in HSE06, on the same lattice. The perfect cell's atoms moved by up to 0.01 Å, which gained 0.00 eV, and the defect's structures were given the same moves beforehand. The valence-band top and the gap of 2.40 eV are HSE06's by our DFT code for the crystal's own cell, whose atoms were relaxed likewise, but on a k-mesh and with its symmetry kept. That hardly changed the gap.", "At each structure's end our DFT code searched for a lower electronic state, with the net spin free. The atoms were held in that search, so it can miss a state that is lower only once they have moved. For the states that count it found none more than 0.03 eV lower.", "With r²SCAN, VASP also relaxed the states that are stable or nearly so in a larger supercell, of 96 atoms whose images lie 13.7 Å apart, and corrected them likewise. That changed their energies by −0.02 eV at +1, 0.00 eV at 0 and −0.01 eV at −1. HSE06 wasn't run in that cell, and its energies at those charges are given the same changes. Any other charge takes the change of the nearest one that was repeated.", "As the Fermi level rises through the gap, the defect's charge goes from +1 to 0, then −1. (+1/0) lies 0.80 eV above the valence-band top and 1.60 eV below the conduction-band bottom. (0/−1) lies 1.99 eV above the valence-band top and 0.42 eV below the conduction-band bottom.", "Counting from the valence-band top, the study from r²SCAN's energies, in the same gap, has (+1/0) at 1.15 eV; (0/−1) at 2.07 eV.", "At a charge of +1, it has 4 P at 2.39 Å, where Al had 4 P at 2.38 Å. At a charge of 0, with one unpaired electron and 91% of the atoms' spin on one Ti, it has 4 P at 2.45 Å, where Al had 4 P at 2.38 Å. At a charge of −1, with two unpaired electrons and 80% of the atoms' spin on one Ti, it has 4 P at 2.49 Å, where Al had 4 P at 2.38 Å.", "The defect's own relaxation in HSE06 gained 0.01 eV at +1, 0.00 eV at 0, 0.01 eV at −1 and 0.01 eV at −2.", "At a charge of +1 the defect can capture an electron from the conduction-band bottom, which frees 1.60 eV. The atoms then move, by 1.3 amu^½ Å in mass-weighted distance, and give 0.22 eV to phonons, so the emission peaks at 1.38 eV. Of that relaxation, 0.05 eV is the correction for the cell's size, mostly for the ions' polarisation beyond it. The motion and its forces are only those within the cell. By the forces that set off that motion, the phonons' mean energy is 44 meV, and so the Huang–Rhys factor is 5.0. That makes the band 0.23 eV wide at half its height in the cold, and 0.28 eV at 300 K. The two states' parabolas cross 2.2 eV up, which is the classical barrier to capture without light. Any error in HSE06's gap passes into these energies. Stiff modes rule the phonons' mean energy, so the Huang–Rhys factor is a lower bound. This isn't the light of a transition within Ti's own d or f shells, which wasn't calculated. This hybrid's light, as it's calculated here, wasn't checked against measurement.", "Where Ti has a partly filled d or f shell, its levels are less sure, since its starting structures and spins come from semilocal functionals, and a hybrid too can misplace such a shell.", "HSE06 often makes so wide a gap too narrow, by a few tenths of an eV or, in the widest, by over 2 eV, so levels may lie further from one edge or both than is given, and one just inside the true gap may be missed."], "on DD-RSH-CAM": ["Our DFT code then relaxed the perfect cell and four of the defect's structures in DD-RSH-CAM, on the same lattice. The perfect cell's atoms hardly moved. The valence-band top and the gap of 2.55 eV are DD-RSH-CAM's by our DFT code for the crystal's own cell, whose atoms were relaxed likewise, but on a k-mesh and with its symmetry kept. That hardly changed the gap. DD-RSH-CAM's share of exact exchange falls from 100% at short range to 13% at long range, which is the inverse of the crystal's electronic permittivity, and is half way between at 0.4 Å.", "At each structure's end our DFT code searched for a lower electronic state, with the net spin free. The atoms were held in that search, so it can miss a state that is lower only once they have moved. For the states that count it found none more than 0.03 eV lower.", "With r²SCAN, VASP also relaxed the states that are stable or nearly so in a larger supercell, of 96 atoms whose images lie 13.7 Å apart, and corrected them likewise. That changed their energies by −0.02 eV at +1, 0.00 eV at 0 and −0.01 eV at −1. DD-RSH-CAM wasn't run in that cell, and its energies at those charges are given the same changes. Any other charge takes the change of the nearest one that was repeated.", "As the Fermi level rises through the gap, the defect's charge goes from +1 to 0, then −1. (+1/0) lies 0.68 eV above the valence-band top and 1.87 eV below the conduction-band bottom. (0/−1) lies 2.01 eV above the valence-band top and 0.54 eV below the conduction-band bottom.", "Counting from the valence-band top, the study from r²SCAN's energies, in HSE06's gap of 2.4 eV, has (+1/0) at 1.15 eV; (0/−1) at 2.07 eV. That puts (+1/0) 1.25 eV and (0/−1) 0.33 eV below HSE06's conduction-band bottom.", "At a charge of +1, it has 4 P at 2.39 Å, where Al had 4 P at 2.38 Å. At a charge of 0, with one unpaired electron and 93% of the atoms' spin on one Ti, it has 4 P at 2.46 Å, where Al had 4 P at 2.38 Å. At a charge of −1, with two unpaired electrons and 84% of the atoms' spin on one Ti, it has 4 P at 2.51 Å, where Al had 4 P at 2.38 Å.", "In DD-RSH-CAM some of the charge is in a band at a charge of −2, so that state is left out.", "The defect's own relaxation in DD-RSH-CAM gained 0.01 eV at +1, 0.00 eV at 0 and 0.02 eV at −1.", "At a charge of +1 the defect can capture an electron from the conduction-band bottom, which frees 1.87 eV. The atoms then move, by 1.4 amu^½ Å in mass-weighted distance, and give 0.26 eV to phonons, so the emission peaks at 1.61 eV. Of that relaxation, 0.05 eV is the correction for the cell's size, mostly for the ions' polarisation beyond it. The motion and its forces are only those within the cell. By the forces that set off that motion, the phonons' mean energy is 45 meV, and so the Huang–Rhys factor is 5.8. That makes the band 0.25 eV wide at half its height in the cold, and 0.30 eV at 300 K. The two states' parabolas cross 2.5 eV up, which is the classical barrier to capture without light. Any error in DD-RSH-CAM's gap passes into these energies. Stiff modes rule the phonons' mean energy, so the Huang–Rhys factor is a lower bound. This isn't the light of a transition within Ti's own d or f shells, which wasn't calculated. This hybrid's light, as it's calculated here, wasn't checked against measurement.", "Where Ti has a partly filled d or f shell, its levels are less sure, since its starting structures and spins come from semilocal functionals, and a hybrid too can misplace such a shell."]}, "run_times": ["HSE06 single point, with a search for lower states, in our DFT code, 2 runs (48 atoms): 66 to 220 s each on 8 vCPUs (AMD EPYC, Intel Xeon).", "HSE06 relaxation, with a search for lower states, in our DFT code, 5 runs (48 atoms): 46 to 574 s each on 8 vCPUs (AMD EPYC, Intel Xeon).", "HSE06 band edges of the host in our DFT code (8 atoms): 6 s on 16 vCPUs (AMD EPYC).", "HSE06 relaxation of the host's own cell in our DFT code (8 atoms): 13 s on 8 vCPUs (AMD EPYC).", "HSE06 band edges of the host in our DFT code (8 atoms): 20 s on 8 vCPUs (Intel Xeon).", "DD-RSH-CAM single point, with a search for lower states, in our DFT code, 2 runs (48 atoms): 91 to 325 s each on 8 vCPUs (AMD EPYC).", "DD-RSH-CAM relaxation, with a search for lower states, in our DFT code, 5 runs (48 atoms): 46 to 669 s each on 8 vCPUs (AMD EPYC, Intel Xeon).", "DD-RSH-CAM band edges of the host in our DFT code (8 atoms): 7 s on 16 vCPUs (AMD EPYC).", "DD-RSH-CAM relaxation of the host's own cell in our DFT code (8 atoms): 36 s on 8 vCPUs (Intel Xeon).", "DD-RSH-CAM band edges of the host in our DFT code (8 atoms): 10 s on 8 vCPUs (AMD EPYC).", "HSE06 single point of a reference in our DFT code, 2 runs (1 to 2 atoms): 9 to 21 s each on 8 vCPUs (AMD EPYC).", "r²SCAN single point, with a search for lower states, in our DFT code, 4 runs (48 atoms): 22 to 49 s each on 8 vCPUs (AMD EPYC).", "r²SCAN single point of a reference in our DFT code, 2 runs (1 to 2 atoms): 5 to 7 s each on 8 vCPUs (AMD EPYC, Intel Xeon).", "G₀W₀ of the host in our DFT code (8 atoms): 8 s on 16 vCPUs (Intel Xeon).", "G₀W₀ of a doped supercell in our DFT code (48 atoms): 27 s on 16 vCPUs (AMD EPYC)."]}